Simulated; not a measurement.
{"formula": "Sc3PdAu2", "space_group": "P4/mmm", "property": "Mössbauer parameters", "of": {"nucleus": "197Au"}, "method": {"name": "r²SCAN", "program": "dft", "known_error": "Those of linear gold(I) were 11 to 38% too small, and those of square-planar gold(III) up to 1.9 mm/s off, most of all where the measured one is near zero."}, "notes": ["Spin–orbit coupling is left out, which can move the gradients at and beside Au. In our tests it moved some heavy elements' by next to nothing, and Bi's in Bi₂Se₃ by over half.", "The line was fitted to shifts from −1.47 to +2.45 mm/s, so one outside that range may be further off."], "structure": {"cell": {"a": 3.36, "c": 10.033}, "sites": [["Sc", "1a", 0, 0, 0], ["Sc", "2g", 0, 0, 0.3398], ["Pd", "1d", 0.5, 0.5, 0.5], ["Au", "2h", 0.5, 0.5, 0.1722]], "relaxed_in": "r²SCAN", "starting_structure": "a calculated one from the Alexandria database"}, "values": {"sites": {"Au": {"isomer_shift_mm_per_s": null, "quadrupole_splitting_mm_per_s": -0.15, "Vzz_1e21_V_per_m2": -1.43, "asymmetry": 0, "Vzz_axis": "along c"}}}, "ground_state": {"method": "r²SCAN", "program": "dft", "energy_above_hull_meV_per_atom": 6, "magnetic_order": "none"}, "notes_on_the_results": {"notes": ["The parameters are for atoms at rest. Velocities are for the γ ray of 77.3 keV. The splitting has the sign of eQVzz, for the ground level's tabulated quadrupole moment Q of +547 mb (Stone, IAEA, INDC(NDS)-0833, 2021).", "At Au the isomer shift comes out as +5.83 mm/s.", "At Au, a coarser mesh of k-points changes the quadrupole splitting by 0.03 mm/s.", "By Löwdin's projections in the DFT code, Au's d orbitals hold 9.60 electrons, and dxy + dx²−y² − (dxz + dyz)/2 − dz² is 0.00, with z along the axis of Vzz. These counts move charge from anions to cations, so they compare only between sites with like neighbours, and to about 0.03 electron. A positive imbalance makes Vzz more positive, but uneven p orbitals, which aren't counted, often outweigh it.", "The isomer shift is against a source in Pt, from the density at the nucleus by a straight line that is fitted to the measured shifts of 12 sites. It misses those by nearly a fifth of their range, so the shift isn't given as a value."]}, "run_times": {"this_property": ["r²SCAN single point with electric field gradients (6 atoms, 3,468 k-points): 94 s on 4 vCPUs (Intel Xeon).", "r²SCAN single point with electric field gradients on a coarser k-mesh as a check (6 atoms, 1,600 k-points): 25 s on 4 vCPUs (Intel Xeon).", "r²SCAN single point (6 atoms, 768 k-points): 20 s on 4 vCPUs (AMD EPYC).", "Together these used 9.3 vCPU-minutes."]}}